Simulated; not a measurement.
{"formula": "RaNb2Xe5F22", "space_group": "Fmmm", "property": "relaxed structure and formation energy", "method": {"name": "r²SCAN", "program": "dft", "known_error": "On oxides and halides in our tests, it missed measured formation enthalpies by 0.07 eV per atom and volumes by 1% on average."}, "notes": ["A learned potential took the relaxation's first steps, and DFT finished it. No distortion of lower symmetry was looked for, except any that an order of spins or orbitals brings, so the crystal may be unstable against one.", "The values with spin–orbit coupling rest on a further run, with no atom moved. All the others leave it out.", "The hull is built from a list of measured and predicted phases of these elements, in the same method. Most of those were relaxed by a learned potential and then loosely by DFT, which in a few left the potential's cell as it was.", "In our tests the cohesive energies of 22 transition metals missed by 0.4 eV per atom on average, and a compound carries its elements' errors in proportion.", "Our list of phases has no other structure of this formula, so none was compared.", "Nearly all the compounds of Ra from which the hull is built are copies of like elements' compounds, so a missing competing phase is likelier than usual.", "Radium has no stable isotope, so this crystal is radioactive.", "The gap of a halide in r²SCAN is typically 25 to 35% too narrow, by our tests.", "With spin–orbit coupling a gap in r²SCAN is usually too narrow, so it needn't be nearer the real one than the gap without."], "values": {"formation_energy_eV_per_atom": -2.096, "energy_above_hull_meV_per_atom": 0, "cohesive_energy_eV_per_atom": 3.22, "band_gap_eV": 3.45, "gap_is_direct": false, "least_direct_gap_eV": 3.63, "density_g_per_cm3": 4.13, "volume_Å3_per_atom": 19.94, "magnetic_order": "none", "formation_energy_with_spin_orbit_eV_per_atom": -2.105, "band_gap_with_spin_orbit_eV": 3.35, "least_direct_gap_with_spin_orbit_eV": 3.46, "dimensions_of_bonding": 3, "is_polar": false, "nearest_neighbours_Å": {"Nb–F": 1.9, "Xe–F": 2.01, "Ra–F": 2.83}, "neighbours": {"Ra": "12 F (8 at 2.83 and 4 at 3.01 Å) [RaF₁₂ icosahedron]", "Nb": "6 F (4 at 1.90 and 2 at 1.91 Å) [NbF₆ octahedron]", "Xe1, Xe2 and Xe3": "2 F at 2.01 to 2.02 Å (180° apart)", "F1": "1 Xe at 2.01 Å", "F2 and F4": "1 Xe at 2.01 to 2.02 Å and 1 Ra at 2.83 to 3.01 Å", "F3": "1 Nb at 1.91 Å and 1 Ra at 2.83 Å", "F5": "1 Nb at 1.90 Å"}, "lowest_mixture_of_other_formulas": [{"formula": "XeF2", "space_group": "I4/mmm", "share_of_atoms": 0.5, "formation_energy_eV_per_atom": -0.602, "structure_is_from": "the Materials Project"}, {"formula": "NbF5", "space_group": "C2/m", "share_of_atoms": 0.4, "formation_energy_eV_per_atom": -3.339, "structure_is_from": "the Materials Project"}, {"formula": "RaF2", "space_group": "Fm-3m", "share_of_atoms": 0.1, "formation_energy_eV_per_atom": -4.072}], "energy_above_that_mixture_meV_per_atom": -52}, "structure": {"cell": {"a": 12.468, "b": 13.837, "c": 13.872}, "sites": [["Ra", "4a", 0, 0, 0], ["Nb", "8d", 0.25, 0, 0.25], ["Xe", "4b", 0, 0, 0.5], ["Xe", "8c", 0, 0.25, 0.25], ["Xe", "8e", 0.25, 0.25, 0], ["F", "8h", 0, 0.355, 0], ["F", "16m", 0, 0.1798, 0.1226], ["F", "16n", 0.1244, 0, 0.1706], ["F", "16o", 0.1869, 0.1161, 0], ["F", "32p", 0.1863, 0.0972, 0.328]], "relaxed_in": "r²SCAN", "before_relaxation": {"source": "a guess, made by putting other elements into another crystal's structure, with its cell estimated from like compounds, by learned potentials and a fit to DFT's volumes", "space_group": "Fmmm", "cell": {"a": 12.186, "b": 13.839, "c": 13.875}, "sites": [["Ra", "4a", 0, 0, 0], ["Nb", "8d", 0.25, 0, 0.25], ["Xe", "4b", 0, 0, 0.5], ["Xe", "8c", 0, 0.25, 0.25], ["Xe", "8e", 0.25, 0.25, 0], ["F", "8h", 0, 0.3534, 0], ["F", "16m", 0, 0.1751, 0.123], ["F", "16n", 0.1232, 0, 0.1675], ["F", "16o", 0.1895, 0.113, 0], ["F", "32p", 0.1823, 0.0973, 0.3265]]}}, "notes_on_the_results": {"notes": ["A label such as Xe1 counts that element's sites, in the structure's order.", "Through its 12 F, Ra shares corners with 4 Nb. Through its 6 F, Nb shares corners with 2 Ra. That count leaves out Xe.", "The formation energy is relative to bcc Ra, bcc Nb, Xe atoms and F₂ molecules.", "The relaxed crystal is itself among the listed phases, one built by analogy with a form of BaNb₂Xe₅F₂₂.", "No moments survive from a start with parallel spins.", "The band gap is indirect, from Γ to the zone-boundary point k = (0, 1, 0). The least direct gap lies at the zone-boundary point k = (0, 0, 1). Here k is in the reciprocal axes of the conventional cell."]}, "run_times": {"relaxation_and_ground_state": ["The learned potential PET-MAD, first guess at the structure, which DFT may not use (30 atoms): 25 s on 4 vCPUs (AMD EPYC).", "r²SCAN single point, 2 runs (30 atoms, 16 k-points): 2.0 min and 3.9 min (spin-polarised) on 4 vCPUs (Intel Xeon).", "r²SCAN relaxation, 2 runs (30 atoms): 61 s (4×4×4 k-mesh, 2 steps) and 2.6 min (16 k-points, 12 steps) on 16 vCPUs (Intel Xeon).", "r²SCAN single point with band energies, 2 runs (30 atoms, 16 k-points): 30 s (bands at 33 k-points) and 59 s (bands at 48 k-points) on 16 vCPUs (Intel Xeon).", "r²SCAN+SOC single point with band energies, 2 runs (30 atoms, 16 k-points): 3.1 min (bands at 10 k-points) and 40 min (with a search for the band edges over many further k-points) on 16 vCPUs (Intel Xeon).", "Together these used 13 vCPU-hours."]}}